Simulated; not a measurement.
{"formula": "Ag3MnF6", "space_group": "P2_1/c", "property": "a calculation that gave no result", "of": {"calculation": "magnetocrystalline anisotropy", "settings": {"functional": "r2SCAN", "self-consistent": false}}, "method": {"name": "magnetocrystalline anisotropy, for the crystal as relaxed in r²SCAN+U (U = 1.7 eV on Mn)", "program": "dft"}, "notes": ["The remaining notes are on the crystal's structure and ground state.", "In our tests on five chlorides and bromides, the gap in r²SCAN with a U was up to 1.5 eV too narrow. We have tested no fluoride, whose gap may be several eV too narrow.", "r²SCAN+U can choose the wrong magnetic order, or give one to a crystal that really has none."], "caution": "The crystal's structure or ground state is in some doubt; see the notes after the results.", "structure": {"cell": {"a": 5.83, "b": 6.022, "c": 9.174, "beta": 120.79}, "sites": [["Ag", "2a", 0, 0, 0], ["Ag", "4e", 0.1971, 0.0793, 0.7411], ["Mn", "2d", 0.5, 0, 0.5], ["F", "4e", 0.1453, 0.1705, 0.4401], ["F", "4e", 0.3093, 0.7342, 0.4412], ["F", "4e", 0.4145, 0.0421, 0.2748]], "relaxed_in": "r²SCAN+U (U = 1.7 eV on Mn)", "starting_structure": "a calculated one from the Alexandria database"}, "ground_state": {"method": "r²SCAN+U", "program": "dft", "energy_above_hull_meV_per_atom": 8, "magnetic_order": "ferromagnetic", "kind_of_order_is_decided_in_this_method": false}, "notes_on_the_results": {"notes": ["The anisotropy is not settled, since second variation comes out unstable, and self-consistent runs alone aren't made for an order of so low a symmetry. The finest k-mesh has 60 points, with a smearing of 0.05 eV. An unstable response may be the method's fault, or the calculated collinear order may be no minimum.", "The remaining notes are on the crystal's structure and ground state.", "The magnetic order is undecided, since the lowest states are too close to rank with confidence.", "The gap depends on the order: in r²SCAN+U and on the same k-points, another state, with opposed spins and no net moment, has a gap that is 0.23 eV wider."]}, "run_times": {"this_calculation": ["r²SCAN single point with force-theorem magnetic anisotropy, stopped by an error, 3 runs (20 atoms, 36 k-points, spin-polarised): 32 to 61 s each on 16 vCPUs (AMD EPYC), summing to 2.2 min.", "r²SCAN single point (20 atoms, 36 k-points, spin-polarised): 46 s on 4 vCPUs (AMD EPYC).", "r²SCAN single point (20 atoms, 60 k-points, spin-polarised): 23 s on 16 vCPUs (AMD EPYC).", "pymatgen, Ewald sums of magnetic dipoles: 1 s on 4 vCPUs (AMD EPYC).", "Together these used 44 vCPU-minutes."]}}